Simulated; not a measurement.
{"formula": "BaSbTe3", "space_group": "P2_12_12_1", "property": "effective masses", "method": {"name": "r²SCAN+rVV10 without spin–orbit coupling or phonons, as the bare bands' conductivity masses, averaged over each edge's carriers at 300 K", "program": "The DFT code and BoltzTraP2 26.3.1", "known_error": "In our tests against HSE06 with spin–orbit coupling, r²SCAN's mean masses were 8% off for the electrons of 12 semiconductors and 13% off for the holes of nine, which were mostly too light."}, "notes": ["A carrier's mass is the harmonic mean over directions.", "The distance to the next band is the least at one k-point, among the states within 0.1 eV of the edge.", "Spin–orbit coupling on its heavy atoms can change the masses markedly.", "Coordinates of k are in the reciprocal axes of the conventional cell.", "The remaining notes are on the crystal's structure and ground state.", "Without spin–orbit coupling, a narrow gap in r²SCAN+rVV10 of a compound of Sb, Te, Hg or Tl can be too wide as well as too narrow."], "structure": {"cell": {"a": 4.582, "b": 17.072, "c": 18.172}, "sites": [["Ba", "4a", 0.234, 0.1045, 0.4047], ["Ba", "4a", 0.2397, 0.9591, 0.1671], ["Sb", "4a", 0.219, 0.2828, 0.8007], ["Sb", "4a", 0.2245, 0.3687, 0.0287], ["Te", "4a", 0.1935, 0.7111, 0.807], ["Te", "4a", 0.2066, 0.2364, 0.5595], ["Te", "4a", 0.223, 0.8228, 0.5927], ["Te", "4a", 0.237, 0.898, 0.3682], ["Te", "4a", 0.2369, 0.4342, 0.7319], ["Te", "4a", 0.2462, 0.4741, 0.4743]], "relaxed_in": "r²SCAN+rVV10", "starting_structure": "a measured one from the Crystallography Open Database"}, "values": {"electron_mass_mₑ": 0.29, "electron_masses_by_direction_mₑ": {"along a": 0.14, "along c": 0.31, "along b": 3.5}, "electron_density_of_states_mass_mₑ": 0.65, "effective_density_of_conduction_states_at_300_K_per_cm3": 1.3e+19, "conduction_bottom_at": "zone-boundary point k = (0, 0, 0.5)", "distance_to_the_next_conduction_band_eV": 0.0, "hole_mass_mₑ": 0.62, "hole_masses_by_direction_mₑ": {"along c": 0.4, "along a": 0.63, "along b": 1.3}, "hole_density_of_states_mass_mₑ": 1.1, "effective_density_of_valence_states_at_300_K_per_cm3": 2.8e+19, "valence_top_at": "near k = (0.35, 0, 0)", "distance_to_the_next_valence_band_eV": 0.0}, "ground_state": {"method": "r²SCAN+rVV10", "program": "dft", "energy_above_hull_meV_per_atom": 0, "magnetic_order": "none"}, "notes_on_the_results": {"notes": ["Two bands meet at the conduction bottom, to within 5 meV."]}, "run_times": {"this_property": ["r²SCAN+rVV10 single point with band energies, 7 runs (40 atoms, 16 k-points): from 30 s (bands at 1 k-point) to 12 min (bands at 320 k-points) on 16 vCPUs (AMD EPYC), summing to 45 min.", "BoltzTraP2, band interpolation and Boltzmann transport (40 atoms, 10 bands, 566 irreducible k-points): 6 s on 4 vCPUs (AMD EPYC).", "Together these used 12 vCPU-hours."]}}